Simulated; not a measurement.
{"formula": "Na4PaPu3S8", "space_group": "R-3m", "property": "plasma frequency and Fermi velocity", "method": {"name": "r²SCAN", "program": "The DFT code and BoltzTraP2 26.3.1", "known_error": "In our tests on 28 metals, its plasma frequencies missed the measured ones by 13% in the median and were mostly too high, most of all in the magnets Fe and FeSn, at 1.7 and 2.6 times the measured."}, "notes": ["BoltzTraP2 interpolated the bands from 189 irreducible k-points. The sums over the Fermi surface are at 300 K, without spin–orbit coupling. The plasma frequency is Drude's, unscreened. All electrons are taken to have one mean free path λ, which isn't calculated. Correlations that make electrons heavier are left out.", "In reality an actinide's 5f bands are much changed by spin–orbit coupling and by correlation, which are left out, so these figures are only a rough guide wherever those bands reach the Fermi level.", "These are the figures of the magnetic order that is given, and can change much with that order.", "The remaining notes are on the crystal's structure and ground state.", "Few compounds of Pa have been made, so a missing competing phase is likelier than usual.", "A partly filled 5f shell has several states in r²SCAN, and a calculation can end in one that is up to 0.1 eV per atom above the lowest, with another gap and another ranking of the magnetic orders.", "The ground state's moments on protactinium and plutonium are the spins alone, without the orbital moments that spin–orbit coupling brings. The real moments on protactinium and plutonium, and their order, may be quite different, or they may vanish.", "r²SCAN can give a metal moments that are too large, or that the real one lacks, and can choose the wrong order."], "caution": "The crystal's structure or ground state is in some doubt; see the notes after the results.", "values": {"plasma_frequency_eV": 0.33, "rms_fermi_velocity_1e5_m_per_s": 0.32, "resistivity_times_mean_free_path_1e-16_ohm_m2": 199, "lowest_plasma_frequency_eV": 0.25, "highest_plasma_frequency_eV": 0.36, "resistivity_times_mean_free_path_along_best_axis_1e-16_ohm_m2": 163, "resistivity_times_mean_free_path_along_worst_axis_1e-16_ohm_m2": 355, "spin_polarisation_of_current_percent": 100}, "structure": {"cell": {"a": 8.189, "c": 19.787}, "sites": [["Na", "3a", 0, 0, 0], ["Na", "9e", 0.5, 0, 0], ["Pa", "3b", 0, 0, 0.5], ["Pu", "9d", 0.5, 0, 0.5], ["S", "6c", 0, 0, 0.2443], ["S", "18h", 0.1624, 0.8376, 0.5771]], "relaxed_in": "r²SCAN", "starting_structure": "a calculated one from the Alexandria database"}, "ground_state": {"method": "r²SCAN", "program": "dft", "energy_above_hull_meV_per_atom": 3, "magnetic_order": "ferromagnetic", "kind_of_order_is_decided_in_this_method": false}, "notes_on_the_results": {"notes": ["The plasma frequency is 0.36 eV in the ab plane and 0.25 along c, with a root mean square of 0.33.", "The resistivity times λ is 163 × 10⁻¹⁶ Ω m² in the ab plane and 355 along c, with a harmonic mean of 199.", "The mean plasma frequency is 0.33 eV for the majority spin and 0.00 eV for the minority spin, which add in squares. In these sums the two spins have 0.95 and 0.00 states per eV and atom. With one relaxation time, the current's spin polarisation is 100%, in favour of the majority spin.", "The remaining notes are on the crystal's structure and ground state.", "The magnetic order is undecided, since the lowest states are too close to rank with confidence.", "The ground state's Fermi level lies less than 0.1 eV above a gap of about 0.3 eV, with 1 electron between them for every 16 atoms. r²SCAN puts the filled 5f levels of protactinium and plutonium too high and the empty ones too low, which can close a gap, and then makes its magnetic order unreliable."]}, "run_times": {"this_property": ["r²SCAN single point with band energies, 5 runs (16 atoms, 8×8×8 k-mesh, spin-polarised): from 60 s (bands at 65 k-points) to 93 s (bands at 320 k-points) on 16 vCPUs (AMD EPYC), summing to 6.8 min.", "BoltzTraP2, band interpolation and Boltzmann transport, 3 runs (16 atoms, 10 bands): from 3 s (32 irreducible k-points) to 3 s (189 irreducible k-points) on 4 vCPUs (Intel Xeon), summing to 9 s.", "Together these used 1.8 vCPU-hours."]}}